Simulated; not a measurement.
{"formula": "LaAlO3", "space_group": "P-1", "property": "band gap", "method": {"name": "HSE06, without phonons or spin–orbit coupling, but for the values that name the coupling", "program": "dft"}, "notes": ["Coordinates of k are in the reciprocal axes of the conventional cell."], "structure": {"cell": {"a": 7.293, "b": 7.854, "c": 8.28, "alpha": 76.13, "beta": 82.82, "gamma": 88.98}, "sites": [["La", "2i", 0.0304, 0.2545, 0.4849], ["La", "2i", 0.2498, 0.4092, 0.824], ["La", "2i", 0.2846, 0.9169, 0.7942], ["Al", "2i", 0.2242, 0.0962, 0.1879], ["Al", "2i", 0.2415, 0.5438, 0.1844], ["Al", "2i", 0.4428, 0.758, 0.4053], ["O", "2i", 0.0098, 0.03, 0.3127], ["O", "2i", 0.031, 0.5684, 0.309], ["O", "2i", 0.2319, 0.1047, 0.9759], ["O", "2i", 0.2325, 0.6382, 0.9726], ["O", "2i", 0.2462, 0.3162, 0.2002], ["O", "2i", 0.2897, 0.7077, 0.5924], ["O", "2i", 0.314, 0.2312, 0.6043], ["O", "2i", 0.3967, 0.9736, 0.2913], ["O", "2i", 0.424, 0.6164, 0.2696]], "relaxed_in": "r²SCAN", "starting_structure": "a calculated one from the Materials Project"}, "values": {"band_gap_eV": 6.01, "gap_type": "indirect", "valence_top_at": "zone-boundary point k = (0, 0.5, 0)", "conduction_bottom_at": "Γ", "least_direct_gap_eV": 6.06, "least_direct_gap_at": "Γ", "band_gap_with_spin_orbit_eV": 6.01}, "measured": ["Measured on LaAlO3 (amorphous): band gap 5.6 eV.", "Measured on LaAlO3 (R-3c): band gap 5.6 eV (single crystal, optical measurement).", "Measured on LaAlO3 (perovskite): band gap 5.6 eV (d-state bandgap).", "Measured on LaAlO3 (perovskite, R-3c): band gap 5.6 eV."], "ground_state": {"method": "r²SCAN", "program": "dft", "energy_above_hull_meV_per_atom": 99, "band_gap_eV": 4.92, "magnetic_order": "none"}, "notes_on_the_results": {"notes": ["Spin–orbit coupling doesn't change the gap in r²SCAN on this structure, and so is taken not to change HSE06's.", "The remaining notes are on the crystal's structure and ground state.", "The crystal lies 99 meV per atom above another structure of this formula, a measured one (COD 1521190) in space group R-3c."], "on_the_method": {"known_error": "In our tests on 19 crystals other than halides to which it gave over 6 eV, HSE06 missed the measured gap, mostly an edge of absorption, by 0.65 eV on average, and was usually too narrow."}}, "run_times": {"this_property": ["HSE06 single point with band energies (30 atoms, 18 k-points, bands at 7 k-points): 30 s on 16 vCPUs (AMD EPYC).", "r²SCAN+SOC single point with band energies (30 atoms, 24 k-points, with a search for the band edges over many further k-points): 32 s on 16 vCPUs (AMD EPYC).", "Together these used 17 vCPU-minutes.", "Of these, the runs added for a study of the band edges with spin–orbit coupling (methods run: r²SCAN+SOC) used 8.5 vCPU-minutes.", "A calculation may also rest on runs that weren't added for it."]}}